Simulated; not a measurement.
{"formula": "PbWO4", "space_group": "I4_1/a", "property": "a first look at the mean thermal expansion and, from orthorhombic up, each axis's", "method": {"name": "quasi-harmonic phonons in a learned potential, starting from the crystal as relaxed in r²SCAN", "program": "the learned potential PET-MAD", "settings": {"potential": "PET-MAD"}, "run_in": "PET-MAD", "by_quantity": ["bulk modulus: PET-MAD, Reuss's bound at 300 K, on a structure that the potential relaxed and DFT didn't", "Grüneisen parameter: PET-MAD, quasi-harmonic to first order, on a structure that the potential relaxed and DFT didn't, at 300 K", "heat capacity: PET-MAD, quasi-harmonic to first order, at constant pressure, on a structure that the potential relaxed and DFT didn't, at 300 K", "linear thermal expansion: PET-MAD, quasi-harmonic to first order, on a structure that the potential relaxed and DFT didn't, at 300 K; a mean over directions"], "in_general": "The potential, not DFT, relaxes the crystal, whose phonons are calculated with it pulled and pushed. Grüneisen's relation gives the expansion, at the volume of 0 K. A potential's phonons can change erratically with strain. Which axis expands most is often wrong. The potential gives the forces and stresses. Our own scripts relax the crystal and take its compliance and force constants by finite differences, phonopy interpolates those, and the scripts sum over the modes.", "caveats": ["This first-order formula was chosen here over the full quasi-harmonic one because it matched measured expansions better, and this crystal may have been among those compared."]}, "caution": "Some of these results are doubtful; see the notes after them.", "structure": {"origin_choice": 2, "cell": {"a": 5.482, "c": 12.029}, "sites": [["Pb", "4a", 0, 0.25, 0.125], ["W", "4b", 0, 0.25, 0.625], ["O", "16f", 0.1412, 0.0182, 0.7073]], "relaxed_in": "r²SCAN", "starting_structure": "a measured one from the Crystallography Open Database"}, "values": {"mean_linear_thermal_expansion_at_300_K_by_a_learned_potential_in_10⁻⁶/K": 23.4, "mean_linear_thermal_expansion_from_300_to_1000_K_by_a_learned_potential_in_10⁻⁶/K": null, "mean_Grüneisen_parameter_at_300_K_by_a_learned_potential": 2.31, "thermal_pressure_coefficient_at_300_K_by_a_learned_potential_in_MPa/K": 5.05, "Reuss_bulk_modulus_at_300_K_by_a_learned_potential_in_GPa": "69.5 (and 72.8 at 0 K without vibrations)", "heat_capacity_at_constant_pressure_at_300_K_by_a_learned_potential_in_J/(K·mol_of_atoms)": 20.8, "thermal_expansion_along_a_at_300_K_by_a_learned_potential_in_10⁻⁶/K": 14.7, "thermal_expansion_along_b_at_300_K_by_a_learned_potential_in_10⁻⁶/K": 14.7, "thermal_expansion_along_c_at_300_K_by_a_learned_potential_in_10⁻⁶/K": 40.9}, "notes_on_the_results": {"notes": ["Thermal expansion, quasi-harmonic to first order, in the learned potential PET-MAD, which learned r²SCAN. The potential itself relaxed the crystal, to 14.98 Å³ per atom, and every value here is for that structure, which DFT didn't relax. The phonons are on a dense mesh, with the crystal pulled and pushed a little. The axes are those of its cell in I4_1/a, with a = 5.47 and c = 12.00 Å. The values along them are very unsure: the length of our pulls alone can part two equivalent directions by 10 × 10⁻⁶/K, as it did when hcp Zr was treated as orthorhombic. It leaves out electrons, spins, defects, melting and other changes of phase, and any anharmonicity beyond the modes' shift with strain.", "At 300 K the mean linear coefficient is 23.4 × 10⁻⁶/K: 14.7 across c and 40.9 along c. The mean coefficient is 19.2 at 100 K, 22.3 at 200 K and 23.9 at 400 K. By 500 K its length along an axis has changed by over 1.7%, beyond which this first-order theory isn't trusted. At face value, and if the crystal stays solid, it gives an average of 24.4 from 300 to 1000 K, which isn't counted as a result. The modes and the stiffness are kept as at 0 K, so a real crystal's coefficient usually rises further when hot.", "At 300 K the coefficient is the mean Grüneisen parameter, 2.31, times the heat capacity, 2.19 J/(K cm³), over three times the bulk modulus, 71.9 GPa by Reuss's bound, all at the volume that zero-point motion gives at 0 K. The first two multiply to the thermal pressure coefficient, by which the pressure rises at fixed volume: 5.05 MPa/K.", "The lowest third of the modes, at 66 cm⁻¹ on average and with 49% of their kinetic energy on Pb, have a Grüneisen parameter of 4.16, and add 17.5 × 10⁻⁶/K to the mean coefficient. For the middle third (226 cm⁻¹, 94% on O) those are 1.18 and 4.5, and for the highest (639 cm⁻¹, 93% on O) 0.65 and 1.4.", "If the cell were held, the thermal pressure would grow by 4.72 across c and 5.45 along c, in MPa/K. The compliances that turn that into strain, at the volume of 0 K, are S₁₁ + S₁₂ = 8.51, S₁₃ = −4.67 and S₃₃ = 15.6 per TPa.", "Zero-point motion changes the static crystal's volume by +0.73%, and warming to 300 K by a further +1.70%. That takes the bulk modulus from the static crystal's 72.8 GPa to 69.5. The heat capacity at 300 K is 19.9 J/(K·mol of atoms) at constant volume, and 20.8 at constant pressure."], "on_the_method": {"caveats": ["The phonons are on a dense mesh, with the crystal pulled and pushed a little. The axes are those of its cell in I4_1/a, with a = 5.47 and c = 12.00 Å. The values along them are very unsure: the length of our pulls alone can part two equivalent directions by 10 × 10⁻⁶/K, as it did when hcp Zr was treated as orthorhombic. It leaves out electrons, spins, defects, melting and other changes of phase, and any anharmonicity beyond the modes' shift with strain."]}}, "run_times": {"this_calculation": ["The learned potential PET-MAD, relaxation (12 atoms): 21 s on 4 vCPUs (AMD EPYC).", "The learned potential PET-MAD, relaxation, and quasi-harmonic phonons in supercells (12-atom unit cell): 2.3 min on 4 vCPUs (AMD EPYC).", "Together these used 11 vCPU-minutes."]}}